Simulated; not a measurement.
{"material": "amorphous La₀.₉Y₀.₁O₁.₀₉N₀.₂₇ on 4H-SiC", "family": "amorphous insulators on GaN and silicon carbide", "design": {"channel": "4H-SiC", "host": "La", "guest": "Y", "share": 0.1, "nitrogen": 0.2}, "what": "one cell of amorphous La₀.₉Y₀.₁O₁.₀₉N₀.₂₇", "formula": "La35Y4N11O42", "method": "Quenched from the melt with the learned potential PET-MAD, which also gave the vibrations, and relaxed with its cell in r²SCAN (our DFT code). The gap with vibrations is from one snapshot, so its difference from the gap at rest is noisy. A gap is at Γ. It passes over one filled level for every 20 anions, and up to as many empty ones that are spread over fewer than ten atoms. The optical permittivity is from r²SCAN in VASP.", "check_against_measurements": {"summary": "Barriers for holes were compared with 18 photoemission values from three groups, mostly of simple oxides on GaN. A change of insulator within one group's values was 0.63 eV off, against 1.03 eV for predicting no change, but among the metal oxides alone it was hardly better than predicting no change. Barriers for electrons failed the same check (1.6 eV off, no better than no change), and oxynitrides, the interface's own dipole and the other properties are unchecked.", "properties": {"barrier for holes": {"bar": "missed, with an error in a change of 0.63 eV, where 0.5 was allowed and predicting no change gives 1.03", "least_change_taken_as_resolved": "0.65 eV"}}, "failed": {"barrier for electrons": "an error in a change of 1.63 eV, against a bar of 0.50 and 1.60 for predicting no change"}}, "known_limit": "Against 12 measured cases on GaN and SiC, ten of this method's conduction edges were within about 0.8 eV, as often high as low. MgO's was about 3 eV too low, and that of an oxide of Al and Ti 1.5 eV too high. So a change in the barrier for electrons between insulators was no better than predicting none.", "caveats": ["By our own rule, a cell is partly crystallised if its cations' strongest Bragg peak is over half a perfect crystal's. Glassy ones have 0.15 to 0.4 of it, and some lie between.", "The hybrid's gaps of these glasses can miss those of real films by about 2 eV either way. Silica's is 9.9 eV against a measured 8.9 (Afanas'ev and Stesmans, 2000), and MgO's barriers on GaN are 2.3 eV for holes and 0.1 for electrons, against a measured 1.2 and 2.8 (Supardan and colleagues, 2019)."], "quench_ps": 13.8, "partly_crystallised": false, "density_g_cm3": 5.694, "optical_permittivity_zz": 4.663, "gap_ev": {"r2scan": 2.11, "hse06": 2.877, "dielectric_dependent_pbe0": 3.348, "dielectric_dependent_pbe0_with_vibrations": 3.292}, "cations": {"La": {"anions_around": 5.571, "median_bond_angstrom": 2.445}, "Y": {"anions_around": 5.5, "median_bond_angstrom": 2.301}}, "largest_force_left_ev_angstrom": 0.045, "structure_from_learned_potential": {"lattice_angstrom": [[12.021, 0.0, 0.0], [0.0, 12.021, 0.0], [0.0, 0.0, 12.021]], "sites_fractional": [["O", 0.9876, 0.473, 0.9911], ["La", 0.857, 0.5949, 0.8797], ["O", 0.257, 0.2041, 0.9843], ["O", 0.7123, 0.7344, 0.9011], ["O", 0.5011, 0.1589, 0.4847], ["O", 0.9746, 0.703, 0.7538], ["O", 0.0965, 0.6256, 0.4397], ["La", 0.679, 0.3524, 0.8257], ["La", 0.9807, 0.5944, 0.1597], ["La", 0.8449, 0.8727, 0.8088], ["N", 0.8666, 0.9736, 0.9913], ["N", 0.6987, 0.1997, 0.1909], ["La", 0.64, 0.8074, 0.5638], ["La", 0.5, 0.8318, 0.2474], ["O", 0.348, 0.7676, 0.3691], ["N", 0.942, 0.0172, 0.7169], ["O", 0.248, 0.4448, 0.9931], ["La", 0.3588, 0.2111, 0.3543], ["O", 0.0583, 0.9351, 0.4524], ["La", 0.8637, 0.8766, 0.3748], ["La", 0.7631, 0.8161, 0.0892], ["O", 0.1491, 0.4881, 0.2139], ["O", 0.5731, 0.2856, 0.9738], ["N", 0.7145, 0.9626, 0.4716], ["O", 0.5248, 0.4769, 0.8252], ["La", 0.2761, 0.0707, 0.8538], ["N", 0.6059, 0.4533, 0.3735], ["O", 0.9616, 0.1761, 0.4991], ["La", 0.7501, 0.5925, 0.3567], ["O", 0.1305, 0.9602, 0.9222], ["La", 0.2713, 0.6067, 0.1022], ["La", 0.2543, 0.2986, 0.6293], ["La", 0.5803, 0.3301, 0.5208], ["N", 0.3384, 0.3955, 0.4571], ["O", 0.8517, 0.7266, 0.2476], ["N", 0.1344, 0.7364, 0.1783], ["La", 0.447, 0.5731, 0.3878], ["O", 0.0913, 0.4286, 0.6429], ["La", 0.9585, 0.605, 0.5807], ["O", 0.9808, 0.9752, 0.232], ["O", 0.7214, 0.4877, 0.9704], ["La", 0.1418, 0.7961, 0.8008], ["O", 0.183, 0.2637, 0.2909], ["O", 0.1796, 0.6644, 0.9332], ["La", 0.5346, 0.1274, 0.0854], ["O", 0.4705, 0.6593, 0.574], ["La", 0.0667, 0.1159, 0.3465], ["O", 0.8421, 0.4831, 0.7141], ["O", 0.2502, 0.6838, 0.6895], ["O", 0.4422, 0.2655, 0.1842], ["O", 0.4657, 0.0341, 0.8958], ["La", 0.7891, 0.0853, 0.6027], ["La", 0.1543, 0.7839, 0.3554], ["O", 0.4726, 0.8965, 0.6493], ["O", 0.3829, 0.2102, 0.7458], ["O", 0.8177, 0.7178, 0.5059], ["N", 0.9638, 0.2286, 0.1732], ["La", 0.5487, 0.8659, 0.8596], ["Y", 0.8447, 0.0783, 0.1481], ["N", 0.6879, 0.9402, 0.7227], ["O", 0.2142, 0.1447, 0.492], ["La", 0.587, 0.3958, 0.1824], ["Y", 0.4067, 0.5863, 0.7284], ["La", 0.15, 0.4417, 0.4005], ["N", 0.8191, 0.4644, 0.2111], ["La", 0.9382, 0.3257, 0.6463], ["La", 0.3902, 0.3386, 0.9091], ["O", 0.2997, 0.4385, 0.7651], ["La", 0.5631, 0.6112, 0.9834], ["N", 0.4672, 0.5718, 0.1609], ["La", 0.1476, 0.3138, 0.1114], ["La", 0.3315, 0.8114, 0.5714], ["Y", 0.6393, 0.0852, 0.349], ["O", 0.735, 0.9524, 0.2329], ["La", 0.1377, 0.5046, 0.8451], ["O", 0.8686, 0.2699, 0.8479], ["O", 0.4462, 0.703, 0.8597], ["O", 0.5663, 0.8173, 0.0653], ["O", 0.7212, 0.2211, 0.4531], ["O", 0.4874, 0.0268, 0.2571], ["La", 0.0465, 0.8751, 0.0729], ["O", 0.6532, 0.2257, 0.6797], ["O", 0.9189, 0.4406, 0.4709], ["O", 0.6004, 0.724, 0.3678], ["La", 0.9852, 0.1163, 0.8735], ["La", 0.5159, 0.0833, 0.6753], ["La", 0.8459, 0.3456, 0.0539], ["O", 0.126, 0.1801, 0.7368], ["Y", 0.0944, 0.0444, 0.6053], ["O", 0.2218, 0.9367, 0.6853], ["O", 0.9269, 0.7247, 0.017], ["La", 0.8447, 0.3115, 0.3364]]}, "structure_after_r2scan": {"lattice_angstrom": [[12.454, 0.215, 0.446], [0.215, 11.99, -0.131], [0.446, -0.131, 11.824]], "sites_fractional": [["O", 0.0032, 0.4707, 0.9871], ["La", 0.8566, 0.5907, 0.8861], ["O", 0.2449, 0.2089, 0.968], ["O", 0.7042, 0.7212, 0.9148], ["O", 0.5009, 0.1688, 0.4826], ["O", 0.9609, 0.697, 0.7481], ["O", 0.0851, 0.6258, 0.4513], ["La", 0.6883, 0.3421, 0.8317], ["La", 0.9889, 0.6032, 0.1589], ["La", 0.8364, 0.8735, 0.8071], ["N", 0.8634, 0.9766, 0.9932], ["N", 0.6907, 0.2014, 0.1867], ["La", 0.6407, 0.8158, 0.561], ["La", 0.4781, 0.8252, 0.245], ["O", 0.3419, 0.7667, 0.3891], ["N", 0.9408, 0.0093, 0.719], ["O", 0.2646, 0.4548, 0.989], ["La", 0.3603, 0.2037, 0.345], ["O", 0.0466, 0.9381, 0.4469], ["La", 0.8681, 0.8822, 0.3705], ["La", 0.7574, 0.8278, 0.0916], ["O", 0.1532, 0.4985, 0.2123], ["O", 0.57, 0.2623, 0.9613], ["N", 0.7161, 0.9714, 0.4814], ["O", 0.5294, 0.4664, 0.8313], ["La", 0.2702, 0.0632, 0.8437], ["N", 0.6069, 0.4519, 0.3641], ["O", 0.9598, 0.1703, 0.5064], ["La", 0.7297, 0.608, 0.3343], ["O", 0.1255, 0.9581, 0.9196], ["La", 0.2703, 0.6246, 0.0974], ["La", 0.2598, 0.2938, 0.6226], ["La", 0.5791, 0.3319, 0.5193], ["N", 0.3353, 0.3934, 0.4456], ["O", 0.8523, 0.7384, 0.2409], ["N", 0.1376, 0.7531, 0.1926], ["La", 0.4412, 0.5603, 0.3831], ["O", 0.1049, 0.424, 0.6601], ["La", 0.935, 0.5974, 0.5757], ["O", 0.9774, 0.987, 0.2274], ["O", 0.7161, 0.469, 0.9895], ["La", 0.1199, 0.7943, 0.794], ["O", 0.1876, 0.261, 0.2776], ["O", 0.1572, 0.6824, 0.9458], ["La", 0.5395, 0.0997, 0.0778], ["O", 0.4741, 0.6399, 0.574], ["La", 0.0667, 0.1213, 0.3381], ["O", 0.8434, 0.4772, 0.7178], ["O", 0.2563, 0.672, 0.7142], ["O", 0.4438, 0.2578, 0.1708], ["O", 0.4518, 0.0345, 0.8925], ["La", 0.7941, 0.0925, 0.6012], ["La", 0.1545, 0.7837, 0.376], ["O", 0.4719, 0.8981, 0.6552], ["O", 0.3756, 0.1966, 0.7371], ["O", 0.802, 0.7071, 0.4943], ["N", 0.9599, 0.2379, 0.1864], ["La", 0.5426, 0.8627, 0.8657], ["Y", 0.8457, 0.0879, 0.1502], ["N", 0.6826, 0.9344, 0.733], ["O", 0.2078, 0.1411, 0.4803], ["La", 0.5951, 0.3638, 0.168], ["Y", 0.4174, 0.5764, 0.737], ["La", 0.1495, 0.4417, 0.3998], ["N", 0.8481, 0.4806, 0.2164], ["La", 0.9612, 0.3187, 0.6597], ["La", 0.3958, 0.3218, 0.9025], ["O", 0.3173, 0.429, 0.7553], ["La", 0.5624, 0.6001, 0.9864], ["N", 0.4571, 0.6253, 0.1673], ["La", 0.1525, 0.3258, 0.1052], ["La", 0.3435, 0.7975, 0.5857], ["Y", 0.6372, 0.0845, 0.3525], ["O", 0.7495, 0.9651, 0.2404], ["La", 0.1578, 0.5136, 0.8388], ["O", 0.8713, 0.267, 0.8509], ["O", 0.4495, 0.6954, 0.8717], ["O", 0.5704, 0.8836, 0.065], ["O", 0.7233, 0.2209, 0.4475], ["O", 0.4862, 0.0327, 0.2657], ["La", 0.0426, 0.8672, 0.0734], ["O", 0.651, 0.2259, 0.6791], ["O", 0.9561, 0.4194, 0.4763], ["O", 0.597, 0.7538, 0.3596], ["La", 0.9832, 0.1068, 0.8742], ["La", 0.5245, 0.0821, 0.6793], ["La", 0.8685, 0.3553, 0.0571], ["O", 0.1193, 0.1761, 0.729], ["Y", 0.0923, 0.0407, 0.5977], ["O", 0.2087, 0.9233, 0.674], ["O", 0.9198, 0.7257, 0.0096], ["La", 0.85, 0.3276, 0.3466]]}, "run_times": ["r²SCAN and HSE06 on the channel's crystal in our DFT code (8 atoms): 8 s on 16 vCPUs (Intel Xeon).", "melt, quench and vibrations of the glass with PET-MAD, 6 runs (92 atoms): 2,166 to 2,359 s each on 4 vCPUs (AMD EPYC).", "r²SCAN relaxation of the glass in our DFT code, 6 runs (92 atoms): 174 to 456 s each on 16 vCPUs (AMD EPYC).", "levels of the glass in our DFT code, once with HSE06 and twice with dielectric-dependent PBE0, 6 runs (92 atoms): 299 to 499 s each on 16 vCPUs (AMD EPYC, Intel Xeon).", "melt and quench of the insulator on the channel with PET-MAD, 10 runs (271 atoms): 643 to 1,939 s each on 16 vCPUs (AMD EPYC, Intel Xeon).", "r²SCAN relaxation of the stack in our DFT code, 10 runs (367 atoms): 339 to 830 s each on 16 vCPUs (AMD EPYC, Intel Xeon)."]}